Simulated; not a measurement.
{"formula": "Ba2SrSnSe4", "space_group": "P2/m", "property": "surface energy and band edges", "of": {"face": "(1 0 -1)", "terminations": ["Se, with BaSr at 0.08 Å beneath it as cut", "BaSnSe2, with Se at 3.10 Å beneath it as cut"]}, "method": {"name": "r²SCAN+rVV10 on a slab, with HSE06 for the band edges that are marked so", "program": "dft", "known_error": "In our tests on ten faces, ionisation energies were on average 0.4 eV off in HSE06 and 0.8 in r²SCAN, and up to 1.1 and 1.7 too low (MgO), and seven faces' affinities 0.3 and 0.4 eV off on average, and up to 0.9 and 1.2; the surface energy is untested."}, "notes": ["The band edges are the crystal's own, and leave out the face's states in the gap, which either side may hold.", "The cut breaks 4.9 Ba–Se (3.25 to 3.27 Å), 2.5 Sn–Se (3.11 Å) and 2.5 Sr–Se (3.13 Å) bonds per nm², for the two new faces together.", "The slab's two sides differ, so its energy and stress are their means, and any pair of numbers is in the order of the terminations.", "The slab is bare and stoichiometric. A learned potential (PET-OMat) chose its cut and starting positions, from which r²SCAN+rVV10 relaxed it, with its middle held. A reconstruction may have been missed.", "The values leave out spin–orbit coupling.", "The remaining notes are on the crystal's structure and ground state.", "The gap in r²SCAN+rVV10 is typically 20 to 30% too narrow, by our tests."], "values": {"mean_surface_energy_J_per_m2": 0.41, "ionisation_energy_eV": [3.81, 4.67], "electron_affinity_eV": [1.87, 2.73], "ionisation_energy_hse06_eV": [3.99, 4.84], "electron_affinity_hse06_eV": [1.65, 2.49], "filled_surface_states_above_valence_top_eV": 0.31, "mean_tensile_surface_stress_averaged_over_directions_N_per_m": 0.6, "outer_atoms_move_out_from_slab_middle_A": [{"Se": 0.0}, {"Se": -0.09, "Ba": 0.04, "Sn": -0.24}]}, "structure": {"cell": {"a": 7.795, "b": 4.507, "c": 7.82, "beta": 109.43}, "sites": [["Ba", "1a", 0, 0, 0], ["Ba", "1f", 0, 0.5, 0.5], ["Sr", "1e", 0.5, 0.5, 0], ["Sn", "1g", 0.5, 0, 0.5], ["Se", "2m", 0.266, 0, 0.7531], ["Se", "2n", 0.2672, 0.5, 0.2577]], "relaxed_in": "r²SCAN+rVV10", "starting_structure": "a calculated one from the Alexandria database", "slab": {"atoms": 24, "thickness_A": 19.1, "surface_cell": {"a": 4.51, "b": 9.02, "gamma": 90.0}}}, "ground_state": {"method": "r²SCAN+rVV10", "program": "dft", "energy_above_hull_meV_per_atom": 61, "magnetic_order": "none"}, "run_times": {"this_property": ["The learned potential PET-OMat, first guess at the structure, which DFT may not use (8 atoms): 12 s on 4 vCPUs (AMD EPYC).", "The learned potential PET-OMat, screening and relaxations of candidate slabs, 3 runs (at most 128 atoms): from 59 s (1 face) to 2.1 min (14 faces) on 16 vCPUs, summing to 4.5 min.", "r²SCAN+rVV10 relaxation in a fixed cell, 6 runs (cell with vacuum): from 28 s (16 atoms, 8 k-points, 4 steps) to 3.4 min (48 atoms, 6 k-points, 7 steps) on 16 vCPUs (Intel Xeon), summing to 7.1 min.", "r²SCAN+rVV10 single point, 8 runs (cell with vacuum): from 15 s (32 atoms, 4 k-points) to 53 s (48 atoms, 9 k-points) on 16 vCPUs (Intel Xeon), summing to 4.0 min.", "r²SCAN+rVV10 single point, 5 runs: from 12 s (8 atoms, 60 k-points) to 51 s (16 atoms, 15 k-points, cell with vacuum) on 4 vCPUs (Intel Xeon), summing to 2.5 min.", "r²SCAN+rVV10 single point with band energies, 3 runs (cell with vacuum): from 69 s (24 atoms, 15 k-points, bands at 18 k-points) to 2.5 min (48 atoms, 9 k-points, bands at 14 k-points) on 16 vCPUs (Intel Xeon), summing to 5.5 min.", "r²SCAN+rVV10 single point with band energies (8 atoms, 45 k-points, bands at 1 k-point): 18 s on 4 vCPUs (Intel Xeon).", "HSE06 single point with band energies (8 atoms, 45 k-points, bands at 6 k-points): 26 s on 16 vCPUs (Intel Xeon).", "HSE06 single point, 3 runs (cell with vacuum): from 57 s (16 atoms, 6 k-points) to 2.9 min (32 atoms, 4 k-points) on 16 vCPUs (Intel Xeon), summing to 5.1 min.", "Together these used 7.3 vCPU-hours.", "These runs were for 3 cuts of its faces together."]}}